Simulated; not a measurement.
{"formula": "InAl3As4", "space_group": "P-43m", "property": "band gap", "method": {"name": "HSE06, without phonons or spin–orbit coupling, but for the values that name the coupling", "program": "dft", "known_error": "In our tests on 150 semiconductors to which it gave 1 to 4 eV, HSE06 missed the measured gap by 0.3 eV on average, and was up to about 1 eV too narrow in ionic ones."}, "notes": ["The change that spin–orbit coupling makes to the gap is from HSE06 made self-consistent with it.", "In our tests on 16 gaps under 4 eV, HSE06 with the coupling was 0.2 eV narrower than measured on average, and it can be 1 eV narrower in an ionic crystal.", "Coordinates of k are in the reciprocal axes of the conventional cell."], "values": {"band_gap_eV": 2.18, "gap_type": "direct", "valence_top_at": "Γ", "conduction_bottom_at": "Γ", "least_direct_gap_eV": 2.18, "band_gap_with_spin_orbit_eV": 2.04, "gap_type_with_spin_orbit": "indirect, but nearly direct", "conduction_bottom_with_spin_orbit_at": "near k = (0.04, 0, 0)", "least_direct_gap_with_spin_orbit_eV": 2.06}, "structure": {"cell": {"a": 5.78}, "sites": [["In", "1a", 0, 0, 0], ["Al", "3c", 0, 0.5, 0.5], ["As", "4e", 0.2606, 0.2606, 0.2606]], "relaxed_in": "r²SCAN", "starting_structure": "an ordered model of a disordered alloy, made by putting other elements into a structure from the Materials Project or the Crystallography Open Database and relaxing it with the learned potential PET-OMat"}, "ground_state": {"method": "r²SCAN", "program": "dft", "energy_above_hull_meV_per_atom": 11, "band_gap_eV": 1.88, "magnetic_order": "none"}, "run_times": {"this_property": ["HSE06 single point (8 atoms, 54 k-points): 10 s on 16 vCPUs (AMD EPYC).", "r²SCAN+SOC single point with band energies (8 atoms, 32 k-points, with a search for the band edges over many further k-points): 8 s on 16 vCPUs (AMD EPYC).", "HSE06+SOC single point with band energies (8 atoms, 54 k-points, bands at 1 k-point): 1.7 min on 16 vCPUs (AMD EPYC).", "Together these used 32 vCPU-minutes."]}}